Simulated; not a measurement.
{"formula": "FrTl3Br8", "space_group": "P-3m1", "property": "relaxed structure and formation energy", "method": {"name": "r²SCAN+rVV10", "program": "our DFT code", "known_error": "On compounds with a large volume per atom in our tests, it missed measured formation enthalpies by 0.06 eV per atom and volumes by 1.7% on average."}, "notes": ["A learned potential took the relaxation's first steps, and DFT finished it. No distortion of lower symmetry was looked for, except any that an order of spins or orbitals brings, so the crystal may be unstable against one.", "The values with spin–orbit coupling rest on a further run, with no atom moved. All the others leave it out. In our tests on six compounds, our DFT code and VASP differed by 0.01 eV per atom on average in the coupling's effect on the formation energy.", "The hull is built from a list of measured and predicted phases of these elements, in the same method. Most of those were relaxed by a learned potential and then loosely by DFT, which in a few left the potential's cell as it was.", "A label such as Tl1 counts that element's sites, in the structure's order.", "The formation energy is relative to bcc Fr (a calculated form, as the solid has never been made), hcp Tl and solid Br₂.", "Our list of phases has no other structure of this formula, so none was compared.", "Nearly all the compounds of Fr from which the hull is built are copies of like elements' compounds, so a missing competing phase is likelier than usual.", "Francium has no stable isotope, so this crystal is radioactive.", "The gap of a halide in r²SCAN+rVV10 is typically 25 to 35% too narrow, by our tests."], "values": {"formation_energy_eV_per_atom": -0.821, "energy_above_hull_meV_per_atom": 94, "band_gap_eV": 1.77, "gap_is_direct": false, "least_direct_gap_eV": 1.88, "density_g_per_cm3": 4.15, "volume_Å3_per_atom": 49.24, "magnetic_order": "none", "formation_energy_with_spin_orbit_eV_per_atom": -0.8, "band_gap_with_spin_orbit_eV": 1.71, "least_direct_gap_with_spin_orbit_eV": 1.71, "dimensions_of_bonding": 3, "is_polar": false, "nearest_neighbours_Å": {"Tl–Br": 2.57, "Fr–Br": 3.72}, "neighbours": {"Fr": "12 Br (6 at 3.72 and 6 at 4.63 Å) [distorted FrBr₁₂ icosahedron]", "Tl1": "6 Br at 3.23 Å", "Tl2": "4 Br (1 at 2.57 and 3 at 2.60 Å) [TlBr₄ tetrahedron]", "Br1": "1 Tl at 2.57 Å and 3 Fr at 4.63 Å", "Br2": "2 Tl at 2.60 and 3.23 Å (154° apart) and 1 Fr at 3.72 Å"}, "lowest_mixture_of_other_formulas": [{"formula": "Fr3Tl2Br9", "space_group": "R-3c", "share_of_atoms": 0.389, "formation_energy_eV_per_atom": -1.268, "structure_is_by_analogy": true}, {"formula": "TlBr3", "space_group": "C2/m", "share_of_atoms": 0.333, "formation_energy_eV_per_atom": -0.577, "structure_is_by_analogy": true}, {"formula": "Tl2Br3", "space_group": "C2/c", "share_of_atoms": 0.278, "formation_energy_eV_per_atom": -0.826, "structure_is_from": "the Materials Project"}], "energy_above_that_mixture_meV_per_atom": 94}, "structure": {"cell": {"a": 7.96, "c": 10.768}, "sites": [["Fr", "1a", 0, 0, 0], ["Tl", "1b", 0, 0, 0.5], ["Tl", "2d", "1/3", "2/3", 0.1901], ["Br", "2d", "1/3", "2/3", 0.9516], ["Br", "6i", 0.1583, 0.8417, 0.2793]], "relaxed_in": "r²SCAN+rVV10", "before_relaxation": {"source": "a guess, made by putting other elements into another crystal's structure, with its cell estimated from like compounds, by learned potentials and a fit to DFT's volumes", "space_group": "P-3m1", "cell": {"a": 8.102, "c": 10.79}, "sites": [["Fr", "1a", 0, 0, 0], ["Tl", "1b", 0, 0, 0.5], ["Tl", "2d", "1/3", "2/3", 0.189], ["Br", "2d", "1/3", "2/3", 0.9494], ["Br", "6i", 0.1587, 0.8413, 0.2731]]}}, "notes_on_the_results": {"notes": ["Through its 6 Br, Tl1 shares corners with 6 Tl (Tl–Br–Tl 154°). Through its 4 Br, Tl2 shares corners with 3 Tl (Tl–Br–Tl 154°). That count leaves out Fr.", "The relaxed crystal is itself among the listed phases, one built by analogy with a form of CsTl₃Br₈.", "No moments survive from a start with parallel spins.", "The band gap is indirect, from K to A. The least direct gap lies at A."]}, "run_times": {"relaxation_and_ground_state": ["The learned potential PET-MAD, first guess at the structure, which DFT may not use (12 atoms): 9 s on 4 vCPUs (Intel Xeon).", "Our DFT code, r²SCAN+rVV10 single point, 2 runs (12 atoms, 18 k-points): 32 s and 43 s (spin-polarised) on 4 vCPUs.", "Our DFT code, r²SCAN+rVV10 relaxation (12 atoms, 18 k-points, 9 steps): 5.1 min on 4 vCPUs (Intel Xeon).", "Our DFT code, r²SCAN+rVV10 relaxation (12 atoms, 100 k-points, 2 steps): 19 s on 16 vCPUs (Intel Xeon).", "Our DFT code, r²SCAN+rVV10 single point with band energies (12 atoms, 18 k-points, bands at 30 k-points): 14 s on 16 vCPUs (Intel Xeon).", "Our DFT code, r²SCAN+rVV10 single point with band energies (12 atoms, 18 k-points, bands at 8 k-points): 44 s on 4 vCPUs (Intel Xeon).", "Our DFT code, r²SCAN+rVV10+SOC single point with band energies (12 atoms, 18 k-points, bands at 9 k-points): 76 s on 16 vCPUs (Intel Xeon).", "Together these used 58 vCPU-minutes."]}}